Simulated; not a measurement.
{"formula": "InN", "space_group": "P6_3mc", "property": "a dopant's or impurity's charge states, levels and formation energy", "of": {"defect": "interstitial C"}, "series": ["Guests between the atoms in InN (P6_3mc)", "C between the atoms in different crystals"], "results": {"r²SCAN": {"method": {"name": "r²SCAN supercell at one k-point, searched from several starting structures in PBEsol, corrected for its size, and set against HSE06's band edges, with the energies of the states that are stable or nearly so from a larger supercell of 140 atoms at four k-points", "program": "VASP 6.6.1 for the supercells and the alignment of the band edges, and our DFT code for the host's permittivities, gap in HSE06 and competing phases, with our own scripts for the search, the relaxations and the size correction", "known_error": "As it's run here, against 10 measured levels of interstitials (all in Si or Ge), this method was 0.08 eV off on average, or 7% of the gap (18% at worst), where guessing mid-gap is 27% off. Any that it didn't find in the gap (2) count as at its edge. That passed our mark. For impurities of all sorts it missed our pass mark in Ge, since it lacked over a fifth of the levels and it often mistook the change from one guest to another: 29 levels were 24% of the gap off on average, and mostly too high. The tests of the method as it's run here weren't blind: the calculation, and our rules for which values count, were refined after results on those cases had been seen, though nothing was fitted to them. Formation energies were checked only for 8 interstitial 3d metals in Si, and were 0.43 eV (16%) from measured ones on average, and mostly too low.", "formation_energies": "They are VASP's, all lowered by 0.21 eV, which is our DFT code's difference from it on single points at a charge of +4, each with its own elements. That is because VASP's PAW files here are lighter."}, "values": {"host_band_gap_in_HSE06_eV": 0.68, "stable_charges": [4, 3, 2, 1, 0], "further_charges_may_be_stable": true, "transition_levels": [{"charges": "+4/+3", "rests_on": "a hydrogen-like model with r²SCAN's band mass", "above_valence_band_eV": 0.59, "below_conduction_band_eV": 0.09, "kind": "shallow donor"}, {"charges": "+3/+2", "rests_on": "a hydrogen-like model with r²SCAN's band mass", "above_valence_band_eV": 0.63, "below_conduction_band_eV": 0.05, "kind": "shallow donor"}, {"charges": "+2/+1", "rests_on": "a hydrogen-like model with r²SCAN's band mass", "above_valence_band_eV": 0.66, "below_conduction_band_eV": 0.02, "kind": "shallow donor"}, {"charges": "+1/0", "rests_on": "a hydrogen-like model with r²SCAN's band mass", "above_valence_band_eV": 0.67, "below_conduction_band_eV": 0.01, "kind": "shallow donor"}], "formation_energy_with_fermi_level_at_valence_band_top_eV": {"+4": -0.64, "+3": -0.05, "+2": 0.58, "+1": 1.24, "0": 1.91}, "formation_energy_with_fermi_level_in_mid_gap_eV": 0.72, "growth_for_these_energies": {"favours_the_defect": "most", "chemical_potentials_from_elements_at_0_K_eV": {"C": 0.0}, "in_equilibrium_with": ["elemental C"]}}, "bader_charges": {"method": "Bader's partition of r²SCAN's density in our DFT code, on VASP's structures and spins, in units of e. They are usually much smaller than formal charges.", "by_the_cell's_charge": {"+4": {"guest": 1.56, "nearest_neighbours": [{"element": "N", "count": 2, "mean_charge": -1.46, "in_the_perfect_crystal": -1.56}]}}}, "second_code": {"method": "Our DFT code repeated the stable states in r²SCAN as single points on VASP's structures and spins, with its own PAW files and its own energies of the elements. It then searched each for a lower electronic state, with the spin free and the atoms held. The structures, the band edges, any change in a larger supercell and any hydrogen-like estimate are taken from the first calculation, so those aren't checked.", "formation_energy_from_the_elements_in_mid_gap": {"dft_eV": 0.71, "difference_as_percent": -23.0}, "search_by_charge": {"+4": "It found no state more than 0.05 eV lower."}}}, "HSE06": {"method": {"name": "HSE06 supercell at one k-point, with the atoms relaxed from where r²SCAN left them after a search in PBEsol, and corrected for its size, with r²SCAN's changes of energy in a larger supercell of 140 atoms at four k-points", "program": "Our DFT code, after the semilocal runs in VASP 6.6.1, with our own scripts for the search, the relaxations and the size correction", "known_error": "As it's run here, against 9 measured levels of interstitials (all in Si or Ge), this method was 0.13 eV off on average, or 12% of the gap (28% at worst), where guessing mid-gap is 26% off. Any that it didn't find in the gap (2) count as at its edge. That missed our pass mark, since it lacked over a fifth of the levels. It gave no value for 1 more. For impurities of all sorts it missed our pass mark in Ge, since it lacked over a fifth of the levels and it often mistook the change from one guest to another: 30 levels were 24% of the gap off on average, and mostly too high. The tests of the method as it's run here weren't blind: the calculation, and our rules for which values count, were refined after results on those cases had been seen, though nothing was fitted to them."}, "values": {"host_band_gap_eV": 0.68, "stable_charges": [4, 3, 2, 1, 0], "further_charges_may_be_stable": true, "transition_levels": [{"charges": "+4/+3", "rests_on": "a hydrogen-like model with r²SCAN's band mass", "above_valence_band_eV": 0.59, "below_conduction_band_eV": 0.09, "kind": "shallow donor"}, {"charges": "+3/+2", "rests_on": "a hydrogen-like model with r²SCAN's band mass", "above_valence_band_eV": 0.63, "below_conduction_band_eV": 0.05, "kind": "shallow donor"}, {"charges": "+2/+1", "rests_on": "a hydrogen-like model with r²SCAN's band mass", "above_valence_band_eV": 0.66, "below_conduction_band_eV": 0.02, "kind": "shallow donor"}, {"charges": "+1/0", "rests_on": "a hydrogen-like model with r²SCAN's band mass", "above_valence_band_eV": 0.68, "below_conduction_band_eV": 0.0, "kind": "shallow donor"}]}}, "DD-RSH-CAM": {"method": {"name": "DD-RSH-CAM supercell at one k-point, with the atoms relaxed from where r²SCAN left them after a search in PBEsol, and corrected for its size, with r²SCAN's changes of energy in a larger supercell of 140 atoms at four k-points", "program": "Our DFT code, after the semilocal runs in VASP 6.6.1, with our own scripts for the search, the relaxations and the size correction", "known_error": "As it's run here, against 9 measured levels of interstitials (all in Si or Ge), this method was 0.23 eV off on average, or 20% of the gap (54% at worst), and mostly too high, where guessing mid-gap is 26% off. Any that it didn't find in the gap (2) count as at its edge. That missed our pass mark, since it lacked over a fifth of the levels. It gave no value for 1 more. For impurities of all sorts it missed our pass mark in Ge, since it lacked over a fifth of the levels and it often mistook the change from one guest to another: 30 levels were 23% of the gap off on average, and mostly too high. The tests of the method as it's run here weren't blind: the calculation, and our rules for which values count, were refined after results on those cases had been seen, though nothing was fitted to them."}, "values": {"host_band_gap_eV": 0.68, "stable_charges": [4, 3, 2, 1, 0], "further_charges_may_be_stable": true, "transition_levels": [{"charges": "+4/+3", "rests_on": "a hydrogen-like model with r²SCAN's band mass", "above_valence_band_eV": 0.6, "below_conduction_band_eV": 0.09, "kind": "shallow donor"}, {"charges": "+3/+2", "rests_on": "a hydrogen-like model with r²SCAN's band mass", "above_valence_band_eV": 0.63, "below_conduction_band_eV": 0.05, "kind": "shallow donor"}, {"charges": "+2/+1", "rests_on": "a hydrogen-like model with r²SCAN's band mass", "above_valence_band_eV": 0.66, "below_conduction_band_eV": 0.02, "kind": "shallow donor"}, {"charges": "+1/0", "rests_on": "a hydrogen-like model with r²SCAN's band mass", "above_valence_band_eV": 0.68, "below_conduction_band_eV": 0.0, "kind": "shallow donor"}]}}}, "formation_energy_from_the_elements_in_mid_gap": {"about": "The guest comes from its element at 0 K, and any atom that it replaces returns to its own, so no compound limits their chemical potentials. The Fermi level is in the middle of HSE06's gap, and each method has its own lowest charge there. The elements have r²SCAN's structures and magnetic orders in each method, but for weak moments and moves worth under 0.05 eV, and any change that r²SCAN found in a larger supercell is added in each. Unless it's noted otherwise, the r²SCAN and rev-vdW-DF2 values are VASP's, shifted by our DFT code's difference from it on single points in r²SCAN. The HSE06 value comes from the same code and supercells as its levels, with no dispersion forces. The rev-vdW-DF2 value comes from single points in VASP on r²SCAN's structures and spins, at each charge within 0.5 eV of the lowest in r²SCAN. HSE06's and rev-vdW-DF2's formation energies haven't been checked against measurements. The shift of VASP's values is 0.21 eV downwards.", "r²SCAN": {"program": "VASP, shifted towards our DFT code", "charge": 4, "energy_eV": 0.71}, "HSE06": {"program": "our DFT code", "charge": 4, "energy_eV": 0.75, "by_charge_with_fermi_level_at_valence_band_top_eV": {"+4": -0.61}}, "rev-vdW-DF2": {"program": "VASP, shifted towards our DFT code", "charge": 4, "energy_eV": 0.88}, "agreement": {"on_the_sign": "they agree", "spread_eV": 0.17, "spread_as_percent_of_the_mean_size": 22}}, "explaining_quantities": {"about": "These are for the first supercell, and the charges that came out stable, except those whose energy is only an estimate. Each functional relaxes from the last one's structure, and stops once it's predicted to gain under 8 meV more (16 in r²SCAN, after its first step), so distances may be a few hundredths of an Å off its own minimum, or still the last one's. One k-point can split bonds that should be equal, by as much as 6% for a soft centre in a narrow gap, and so a splitting of that size doesn't show a real distortion. A guest's move off its site may be false too. Orbitals are Kohn–Sham ones at the supercell's one k-point, which misses the band edges, and count from that functional's own valence-band top with no correction for the cell's charge, so they aren't transition levels. The nearest atoms needn't all be bonded.", "host_band_edges_on_r²SCAN's_structure_with_the_mean_potentials_aligned": {"r²SCAN": {"valence_band_top_eV": 0.0, "conduction_band_bottom_eV": 0.08}, "HSE06": {"valence_band_top_eV": -0.49, "conduction_band_bottom_eV": 0.19}}, "host_static_permittivity_in_HSE06_principal_values": [12.0, 12.0, 13.5], "r²SCAN": {"moments_and_shares": "within VASP's atomic spheres", "by_charge": {"+4": {"nearest_atoms_Å": {"N": [1.23, 1.25], "In": [2.54, 2.6]}, "largest_move_of_a_host_atom_Å": 1.09, "the_cell's_moment_μB": 0, "highest_filled_orbital": {"eV": -0.31, "percent_on_the_guest": 0}, "lowest_empty_orbital": {"eV": 1.08, "percent_on_the_guest": 1}}}}, "HSE06": {"moments_and_shares": "Hirshfeld's and Voronoi's, in our DFT code", "by_charge": {"+4": {"nearest_atoms_Å": {"N": [1.23, 1.24], "In": [2.53, 2.58]}, "largest_move_of_a_host_atom_Å": 1.09, "the_cell's_moment_μB": 0, "highest_filled_orbital": {"eV": -0.37, "percent_on_the_guest": 0}, "lowest_empty_orbital": {"eV": 1.7, "percent_on_the_guest": 1}}}}, "DD-RSH-CAM": {"moments_and_shares": "Hirshfeld's and Voronoi's, in our DFT code", "by_charge": {"+4": {"nearest_atoms_Å": {"N": [1.22, 1.24], "In": [2.52, 2.56]}, "largest_move_of_a_host_atom_Å": 1.07, "the_cell's_moment_μB": 0, "highest_filled_orbital": {"eV": -0.38, "percent_on_the_guest": 0}, "lowest_empty_orbital": {"eV": 1.87, "percent_on_the_guest": 1}}}}}, "structure": {"host": {"relaxed_in": "r²SCAN", "relaxed_by": "our DFT code", "cell": {"a": 3.547, "c": 5.722}, "sites": [["In", "2b", "1/3", "2/3", 0], ["N", "2b", "1/3", "2/3", 0.3794]], "starting_structure": "a measured one from the Crystallography Open Database"}, "defect_in_r²SCAN": {"supercell_vectors_Å": [[10.642, 0.0, 0.0], [5.321, 9.217, 0.0], [0.0, 0.0, 11.444]], "the_16_nearest_atoms_from_the_guest_by_charge_Å": {"+4": [["N", 0.02, -0.67, 1.03], ["N", 0.0, 0.68, -1.05], ["In", 0.02, -1.32, -2.16], ["In", 0.01, 1.55, 2.09], ["N", -1.77, 2.21, 1.13], ["N", 1.79, 2.21, 1.12], ["In", -1.9, 2.2, -1.01], ["In", 1.91, 2.19, -1.01], ["In", -1.89, -1.97, 1.76], ["In", 1.92, -1.97, 1.75], ["N", -1.9, -2.06, -1.99], ["N", 1.93, -2.06, -1.99], ["N", -3.52, -0.87, 1.0], ["N", 3.55, -0.87, 1.0], ["In", -3.54, -0.93, -1.16], ["In", 3.57, -0.94, -1.16]]}}}, "notes": {"on all the methods": ["Charges from +4 to 0 were calculated, in a supercell of 72 atoms whose images lie 10.6 Å apart. There, at one mean-value k-point, away from Γ, VASP relaxed 62 defect structures with PBEsol, and then, with r²SCAN, the best at each charge that the defect held. A relaxation stops, often at its first step in the second functional, once it is predicted to gain under 4 meV more in the first or 8 meV in the second (16 after its first step), and that gain is counted. One that runs out of steps may have up to 50 meV left. The size correction (after Kumagai and Oba) uses a static permittivity of 12.0 to 13.5 by axis, from our DFT code's perturbation theory with HSE06. That permittivity may not be converged. Of the structures in PBEsol, 24 began from random places, at charges of +4 and +2, and seven of these came to no usable end. Where PBEsol left other forms near the best there, the lowest few were relaxed in r²SCAN too. Last, five in PBEsol began from the best structure of a nearby charge. That stage, with its finds carried to nearby charges, lowered the first supercell's own state by 0.44 eV at +4. Since the first supercell's size can decide between close structures, one more of them, at a charge of +2, was relaxed in r²SCAN in a larger one too. No clearly lower state came of that.", "No run was made at a negative charge, since the search stops where PBEsol shows no level of the defect's own for more electrons, so such a state isn't ruled out.", "Only its likeliest places and some random ones were calculated, so a lower one may have been missed.", "A guest that takes a host atom's site, and leaves that atom between the others, can count as this defect too, but the search often misses such forms. The values aren't compared with those of the two as separate defects, which may cost less.", "With so narrow a gap in r²SCAN the bands are far from parabolic, so the band mass is rough, and so is a shallow level's depth.", "Only the nearest neighbours are listed, so longer bonds may be left out.", "Every value leaves out spin–orbit coupling.", "The host was relaxed with its symmetry kept. On a coarser k-mesh that both codes took, VASP's gap with the supercell's PAW files differs from our DFT code's in HSE06 by −0.010 eV (−1.4%), and in DD-RSH-CAM by +0.002 eV (+0.3%).", "DD-RSH-CAM's share of exact exchange comes from the electronic permittivity in HSE06, since r²SCAN nearly closes the gap, and wasn't made self-consistent. Fitted to the screening in the random-phase approximation on r²SCAN's bands, its inverse range is 1.35 Å⁻¹.", "The search can still miss a lower structure. In 91 settled defects of a random sample, twelve further random starting structures at each charge that they held lowered the least energy at some Fermi level by over 0.1 eV in 11, in r²SCAN's first supercell. The median of those falls was 0.4 eV (17% of the gap), and the largest 1.9 eV. Counting unstable charges too, 27 of 424 states fell by over 0.1 eV. This record's values include no such further random structures.", "At a charge of +4, the stage with random starts replaced the search's earlier state, for a gain of under 0.5 eV. That earlier state didn't go on to any larger supercell or hybrid, where it could be the lower. ", "To scale any error here, 0.1 eV is 15% of this crystal's gap in HSE06. The tests and other runs of ours that the methods' notes cite mostly used earlier builds of the programs."], "on r²SCAN": ["Aligned by the mean electrostatic potential, HSE06's valence-band top lies 0.49 eV below r²SCAN's, and its conduction-band bottom 0.11 eV above r²SCAN's, whose gap is 0.08 eV with the supercell's settings. Unless it is said below, a deep level stays put while those edges move, so its depth changes by that edge's shift.", "With r²SCAN, VASP also relaxed the states that are stable or nearly so in a larger supercell, of 140 atoms whose images lie 13.6 Å apart, and corrected them likewise. That changed their energies by −0.28 eV at +4, −0.06 eV at +3 and −0.19 eV at +2. In that cell they and the perfect crystal were last relaxed with four k-points in place of one, which by itself changed their energies by up to 0.02 eV, except that a state with a trapped or a widely spread carrier kept one, and takes that change from a state without it. The results include those changes, while the structures are the first cell's. Any other charge takes the change of the nearest one that was repeated. Counting from the valence-band top, the first cell alone gave (+4/+2) at 0.58 eV; (+2/+1) shallow, about 0.021 eV from the conduction-band bottom by a hydrogen-like model; (+1/0) shallow, under 0.01 eV from the conduction-band bottom by a hydrogen-like model. A still larger cell might move the formation energy by up to as much again, either way.", "The level (+4/+3) is shallow: no deeper state of its electron was found by a search that began in PBEsol, and a hydrogen-like model with a calculated band mass of 0.062 free-electron masses binds it by roughly 0.086 eV. The level (+3/+2) is shallow: no deeper state of its electron was found by a search that began in PBEsol, and a hydrogen-like model with a calculated band mass of 0.062 free-electron masses binds it by roughly 0.048 eV. The level (+2/+1) is shallow: no deeper state of its electron was found by a search that began in PBEsol, and a hydrogen-like model with a calculated band mass of 0.062 free-electron masses binds it by roughly 0.021 eV. The level (+1/0) is shallow: no deeper state of its electron was found by a search that began in PBEsol, and a hydrogen-like model with a calculated band mass of 0.062 free-electron masses binds it by under 0.01 eV.", "At a charge of +4, it has 2 N at 1.24 Å, and one In atom has moved 1.1 Å away from it.", "At a charge of +2 it or the atoms near it can rearrange, but the best such structure that was found misses being stable by 0.02 eV where it comes nearest: it has 1 N at 1.18 Å, and one N atom has moved 0.8 Å away from it.", "These further numbers aren't settled. States at a charge of +1 and 0 aren't counted, since some of the charge is in a band. If they are counted, then by r²SCAN's own states, at +4, +3, +2, +1 and 0, (+1/0) lies 1.08 eV inside the conduction band, and (+2/+1) lies 2.02 eV inside the conduction band. A carrier in a wide orbital is counted from its band edge there, and moves with it from r²SCAN to HSE06. The energy of so spread an electron depends on the cell. At its one k-point, the perfect crystal's lowest empty level lies 1.29 eV above the conduction-band bottom.", "With the Fermi level less than 0.16 eV above the valence-band top its energy is below zero, so it would form until it had pushed the Fermi level back.", "The size correction reaches 2.5 eV in the first supercell, so the energy at a charge of +4 is less sure.", "The chemical potentials rest on energies at 0 K in r²SCAN, by our DFT code, of the elements, the host and any competing phases, each relaxed within its symmetry and searched for lower magnetic states in small cells. Those phases were picked from lists of known and predicted crystals by earlier calculations and learned potentials' estimates, so one may have been missed. Unmeasured cells that seem to be only the host with a little of the guest weren't counted."], "on HSE06": ["Our DFT code then relaxed the perfect cell and three of the defect's structures in HSE06, on the same lattice. The perfect cell's atoms hardly moved. The valence-band top and the gap of 0.68 eV are HSE06's by our DFT code for the crystal's own cell, whose atoms were relaxed likewise, but on a k-mesh and with its symmetry kept. That hardly changed the gap.", "At each structure's end our DFT code searched for a lower electronic state, with the net spin free. The atoms were held in that search, so it can miss a state that is lower only once they have moved. For the states that count it found none more than 0.03 eV lower.", "With r²SCAN, VASP also relaxed the states that are stable or nearly so in a larger supercell, of 140 atoms whose images lie 13.6 Å apart, and corrected them likewise. That changed their energies by −0.28 eV at +4, −0.06 eV at +3 and −0.19 eV at +2. In that cell they and the perfect crystal were last relaxed with four k-points in place of one, which by itself changed their energies by up to 0.02 eV, except that a state with a trapped or a widely spread carrier kept one, and takes that change from a state without it. HSE06 wasn't run in that cell, and its energies at those charges are given the same changes. Any other charge takes the change of the nearest one that was repeated.", "As the Fermi level rises through the gap, the defect's charge goes from +4 to +3, then +2, then +1, then 0. (+4/+3) is shallow: no deeper state of its electron was found, and a hydrogen-like model with a calculated band mass of 0.062 free-electron masses binds it by roughly 0.086 eV. (+3/+2) is shallow: no deeper state of its electron was found, and a hydrogen-like model with a calculated band mass of 0.062 free-electron masses binds it by roughly 0.048 eV. (+2/+1) is shallow: no deeper state of its electron was found, and a hydrogen-like model with a calculated band mass of 0.062 free-electron masses binds it by roughly 0.021 eV. (+1/0) is shallow: no deeper state of its electron was found, and a hydrogen-like model with a calculated band mass of 0.062 free-electron masses binds it by under 0.01 eV. No negative state was found to be stable in the gap.", "Counting from the valence-band top, the study from r²SCAN's energies, in the same gap, has (+4/+3) shallow, about 0.086 eV from the conduction-band bottom by a hydrogen-like model; (+3/+2) shallow, about 0.048 eV from the conduction-band bottom by a hydrogen-like model; (+2/+1) shallow, about 0.021 eV from the conduction-band bottom by a hydrogen-like model; (+1/0) shallow, under 0.01 eV from the conduction-band bottom by a hydrogen-like model.", "At a charge of +4, it has 2 N at 1.24 Å, and one In atom has moved 1.1 Å away from it.", "At a charge of +2 it can rearrange, but the best such structure that was found misses being stable by 0.09 eV where it comes nearest: it has 1 N at 1.17 Å, and one N atom has moved 0.7 Å away from it.", "In HSE06 some of the charge is in a band at a charge of +3, so that state is left out.", "The defect's own relaxation in HSE06 gained 0.03 eV at +4 and 0.03 eV at +2.", "These further numbers aren't settled. A state at a charge of +3 isn't counted, since some of the charge is in a band. If it is counted, then by HSE06's own states, at +4, +3 and +2, (+4/+3) lies 0.80 eV inside the conduction band. The energy of so spread an electron depends on the cell. At its one k-point, the perfect crystal's lowest empty level lies 1.30 eV above the conduction-band bottom, and the electron gains up to 0.12 eV by exchange with itself.", "A shallow level's depth isn't the hybrid's own, since the model takes the mass and permittivity that the study in r²SCAN used."], "on DD-RSH-CAM": ["Our DFT code then relaxed the perfect cell and three of the defect's structures in DD-RSH-CAM, on the same lattice. The perfect cell's atoms hardly moved. The valence-band top and the gap of 0.68 eV are DD-RSH-CAM's by our DFT code for the crystal's own cell, whose atoms were relaxed likewise, but on a k-mesh and with its symmetry kept. That hardly changed the gap. DD-RSH-CAM's share of exact exchange falls from 100% at short range to 14% at long range, which is the inverse of the crystal's electronic permittivity, and is half way between at 0.4 Å.", "At each structure's end our DFT code searched for a lower electronic state, with the net spin free. The atoms were held in that search, so it can miss a state that is lower only once they have moved. For the states that count it found none more than 0.03 eV lower.", "With r²SCAN, VASP also relaxed the states that are stable or nearly so in a larger supercell, of 140 atoms whose images lie 13.6 Å apart, and corrected them likewise. That changed their energies by −0.28 eV at +4, −0.06 eV at +3 and −0.19 eV at +2. In that cell they and the perfect crystal were last relaxed with four k-points in place of one, which by itself changed their energies by up to 0.02 eV, except that a state with a trapped or a widely spread carrier kept one, and takes that change from a state without it. DD-RSH-CAM wasn't run in that cell, and its energies at those charges are given the same changes. Any other charge takes the change of the nearest one that was repeated.", "As the Fermi level rises through the gap, the defect's charge goes from +4 to +3, then +2, then +1, then 0. (+4/+3) is shallow: no deeper state of its electron was found, and a hydrogen-like model with a calculated band mass of 0.062 free-electron masses binds it by roughly 0.086 eV. (+3/+2) is shallow: no deeper state of its electron was found, and a hydrogen-like model with a calculated band mass of 0.062 free-electron masses binds it by roughly 0.048 eV. (+2/+1) is shallow: no deeper state of its electron was found, and a hydrogen-like model with a calculated band mass of 0.062 free-electron masses binds it by roughly 0.021 eV. (+1/0) is shallow: no deeper state of its electron was found, and a hydrogen-like model with a calculated band mass of 0.062 free-electron masses binds it by under 0.01 eV. No negative state was found to be stable in the gap.", "Counting from the valence-band top, the study from r²SCAN's energies, in HSE06's gap of 0.7 eV, has (+4/+3) shallow, about 0.086 eV from the conduction-band bottom by a hydrogen-like model; (+3/+2) shallow, about 0.048 eV from the conduction-band bottom by a hydrogen-like model; (+2/+1) shallow, about 0.021 eV from the conduction-band bottom by a hydrogen-like model; (+1/0) shallow, under 0.01 eV from the conduction-band bottom by a hydrogen-like model.", "At a charge of +4, it has 2 N at 1.23 Å, and one In atom has moved 1.1 Å away from it.", "At a charge of +2 it can rearrange, but the best such structure that was found misses being stable by 0.55 eV where it comes nearest: it has 1 N at 1.17 Å, and one N atom has moved 0.7 Å away from it.", "The defect's own relaxation in DD-RSH-CAM gained 0.04 eV at +4, 0.06 eV at +3 and 0.05 eV at +2.", "A shallow level's depth isn't the hybrid's own, since the model takes the mass and permittivity that the study in r²SCAN used."]}, "run_times": ["HSE06 single point, with a search for lower states, in our DFT code (72 atoms): 370 s on 8 vCPUs (AMD EPYC).", "HSE06 relaxation, with a search for lower states, in our DFT code, 4 runs (72 to 73 atoms): 177 to 936 s each on 8 vCPUs (AMD EPYC, Intel Xeon).", "HSE06 band edges of the host in our DFT code (4 atoms): 7 s on 16 vCPUs (AMD EPYC).", "HSE06 relaxation of the host's own cell in our DFT code (4 atoms): 11 s on 8 vCPUs (AMD EPYC).", "DD-RSH-CAM single point, with a search for lower states, in our DFT code (72 atoms): 1,357 s on 8 vCPUs (Intel Xeon).", "DD-RSH-CAM relaxation, with a search for lower states, in our DFT code, 4 runs (72 to 73 atoms): 255 to 1,400 s each on 8 vCPUs (AMD EPYC, Intel Xeon).", "DD-RSH-CAM band edges of the host in our DFT code, 2 runs (4 atoms): 10 to 19 s each on 16 vCPUs (AMD EPYC, Intel Xeon).", "DD-RSH-CAM relaxation of the host's own cell in our DFT code (4 atoms): 12 s on 8 vCPUs (AMD EPYC).", "HSE06 single point of a reference in our DFT code (4 atoms): 26 s on 8 vCPUs (AMD EPYC).", "r²SCAN single point, with a search for lower states, in our DFT code, 2 runs (72 to 73 atoms): 44 to 64 s each on 8 vCPUs (AMD EPYC).", "r²SCAN single point of a reference in our DFT code (4 atoms): 4 s on 8 vCPUs (AMD EPYC)."]}